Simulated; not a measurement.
{"formula": "Ba16Re6O37", "space_group": "C2/m", "property": "Bader charges", "method": {"name": "r²SCAN, with Bader's analysis of the density", "program": "our DFT code", "known_error": "In our tests on over 100 crystals, our DFT code's and VASP's mean charges of an element differed by 0.01 e in the median, and by about 0.3 e at most, in perchlorates, where our DFT code's match a calculation with all the electrons."}, "notes": ["Sites are numbered by element in the order of the structure's list, and are given only where an element's atoms differ by 0.05 e or more.", "A Bader charge is not an oxidation state: in a salt it's usually smaller, and in an alloy it also counts how the atoms share the space.", "Our own script averages the atoms' charges, and gives any maximum of the density on a bond between two like atoms of a non-metal or metalloid to those atoms.", "The values leave out spin–orbit coupling.", "The remaining notes are on the crystal's structure and ground state.", "The gap in r²SCAN is typically 20 to 30% too narrow, by our tests."], "structure": {"cell": {"a": 20.68, "b": 5.887, "c": 15.692, "beta": 93.76}, "sites": [["Ba", "2a", 0, 0, 0], ["Ba", "2c", 0, 0, 0.5], ["Ba", "4i", 0.0929, 0, 0.2988], ["Ba", "4i", 0.1816, 0, 0.5439], ["Ba", "4i", 0.2321, 0, 0.8984], ["Ba", "4i", 0.2683, 0, 0.298], ["Ba", "4i", 0.3943, 0, 0.103], ["Ba", "4i", 0.4173, 0, 0.8546], ["Ba", "4i", 0.4578, 0, 0.3619], ["Re", "4i", 0.0797, 0, 0.7637], ["Re", "4i", 0.1731, 0, 0.1069], ["Re", "4i", 0.3589, 0, 0.5747], ["O", "2b", 0, 0.5, 0], ["O", "4i", 0.071, 0, 0.6413], ["O", "4i", 0.0845, 0, 0.1286], ["O", "4i", 0.0904, 0, 0.8812], ["O", "4i", 0.2622, 0, 0.0956], ["O", "4i", 0.3409, 0, 0.4534], ["O", "4i", 0.3932, 0, 0.6842], ["O", "8j", 0.0159, 0.2285, 0.7646], ["O", "8j", 0.0789, 0.2705, 0.4456], ["O", "8j", 0.1432, 0.2273, 0.7586], ["O", "8j", 0.1601, 0.2324, 0.028], ["O", "8j", 0.1851, 0.2229, 0.1948], ["O", "8j", 0.2026, 0.2745, 0.4099]], "relaxed_in": "r²SCAN", "starting_structure": "a calculated one from the Materials Project"}, "values": {"mean_charges_e": {"Ba": 1.61, "Re": 3.1, "O": -1.2}, "charges_of_unlike_sites_e": {"Ba1": 1.61, "Ba2": 1.53, "Ba3": 1.61, "Ba4": 1.63, "Ba5": 1.64, "Ba6": 1.61, "Ba7": 1.61, "Ba8": 1.61, "Ba9": 1.62, "O1": -1.48, "O2": -1.25, "O3": -1.21, "O4": -1.14, "O5": -1.17, "O6": -1.22, "O7": -1.08, "O8": -1.19, "O9": -1.25, "O10": -1.2, "O11": -1.16, "O12": -1.21, "O13": -1.18}, "mean_basin_volumes_Å3": {"Ba": 23.4, "Re": 8.5, "O": 14.2}}, "ground_state": {"method": "r²SCAN", "program": "our DFT code", "energy_above_hull_meV_per_atom": 0, "magnetic_order": "none"}, "run_times": {"this_property": ["Our DFT code, r²SCAN single point with Bader charges (59 atoms, 60 k-points): 75 s on 16 vCPUs (Intel Xeon)."]}}